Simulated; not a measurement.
{"material": "CrSi on Ga₂AsSb(001)", "family": "semiconductors under one contact", "design": {"semiconductor": "Ga2AsSb", "face": "(001)", "contact": "CrSi"}, "method": "Our DFT code. The contact is strained by up to 7% to fit the semiconductor's face, in up to eight orientations. For each, the learned potential PET-MAD searches where the two crystals end and how their outer atoms lie. Cells are ranked by its interface energy plus its energy for straining 1 nm of the contact. The lowest four, of those within 0.4 J/m² of the lowest, are relaxed in r²SCAN with PAW at 480 eV. Each alternates semiconductor and contact, with no vacuum and two interfaces, which are searched separately. Unless the face is polar, its barrier is the mean of the two. The electrostatic potential in the semiconductor's middle places the bulk's HSE06 band edges against r²SCAN's Fermi level, and the result is the mean over the cells. A cell's k-mesh is shifted to leave out the zone's centre and its other high-symmetry points, so that r²SCAN's narrow gap holds the Fermi level back less. VASP supplied the edges' small steps from the k-mesh to the true extrema, and the valence edge's rise by spin–orbit coupling.", "check_against_measurements": {"summary": "The calculated electron barriers were compared with 84 published values, for cleanly laid metals and a few silicides on 16 semiconductors, and their difference between two semiconductors under one contact was 0.42 eV off (root mean square), or 0.38 eV without two partly finished cases. Diamond, SiC, GaN and ZnO were then set aside, as their barriers had been 0.6 to 1.2 eV off in separate checks of changing the contact, and on the other eleven it was 0.30 eV off, against 0.58 eV for predicting none, with barriers that were 0.16 eV too low on average, and nearly 0.4 eV on ZnS, ZnTe and CdTe. The difference between two contacts on one III–V crystal was worse than predicting none, and so was that between two nitrides or other such compounds on Si or Ge. On Ge, counting a later comparison, six of the seven contacts that were calculated under 0.35 eV measure 0.49 to 0.60. The ordered alloys, InAs, GaSb, AlSb, AlP, BP, BAs, BeTe, CdSe, the polar faces of CdS, compound contacts on any of these but Si and Ge, hole barriers, interface energies and the effect of changing the face are unchecked.", "properties": {"electron barrier": {"bar": "missed, with an error in a change of 0.42 eV, against a bar of 0.40 and 1.50 for predicting no change, once two partly finished cases are counted", "least_change_taken_as_resolved": "0.45 eV"}}, "failed": {"a barrier's change between two contacts on one III–V crystal": "an error in a change of 0.22 eV, against a bar of 0.40 and 0.17 for predicting no change", "a barrier's change between two nitrides or other such compounds on Si or Ge": "an error in a change of 0.36 eV, against a bar of 0.40 and 0.26 for predicting no change"}}, "no_result": "2 of its 2 cells gave no result, as their electrons didn't reach self-consistency, their distances or energies were impossible, or their runs were lost.", "run_times": ["structure search with the learned potential PET-MAD, 2 runs (169 to 172 atoms): 893 to 929 s each on 16 vCPUs (Intel Xeon)."]}